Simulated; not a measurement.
{"series": "S atoms through sheets with no defect", "what_changes": "the sheet", "about": "These values are gathered from the members' own records, and the series may have further members that aren't given here. A pair of members is compared in the methods that have both. The methods disagree on it if two put it in opposite orders, each by more than any stated margin, and it's otherwise too close to tell if one is within that margin. Signs are counted likewise. A percentage is null where the mean size is within the margin. Agreement between methods doesn't show that they're right.", "quantities": [{"quantity": "the barrier for one neutral atom to pass through, from where it lands on the upper face (0 where it falls into the opening; a low one can hide a deep trap, as it leaves out the energy to get away), in eV", "methods_and_checks": ["Plane-wave PAW DFT in VASP 6.6.1, on a neutral, free-standing sheet. r²SCAN+rVV10 (in TaS₂ and NbS₂, rev-vdW-DF2) relaxed the minima and paths, which the learned potential PET-MAD-S 1.6 proposed, and the other functionals are single points at its structures. Energies are static, with no zero-point terms. This kind missed its only measured barrier: r²SCAN+rVV10 gives 4.2 eV for H through flat graphene, four times the 1.0 eV that one lab infers for it (Sun et al., arXiv:1912.09220), perhaps of another process. H's binding to graphene is within 3% of a value inferred from its lifetime on graphite, and Si's bond in graphene's vacancy within 4% of its imaged length. Six of seven observed sites or moments are right. The exception is H on h-BN, which is seen on B in a thin film, and here rests unbonded. Nothing is checked for the chalcogenides, or for a barrier at a defect. The search can miss a lower path or minimum. Two random cases that were searched again, harder and from another seed, gave the same within 1 meV, which is too few to say how often. The cell's size is still untested for atoms. The other functionals are at the main one's lattice constant, so part of their spread is strain. In graphene and h-BN, RPBE gains about 0.8 eV for each Å by which the sheet's bonds lengthen in all, which can be most of a low barrier, and rev-vdW-DF2 a third of that. "], "members": [{"member": "graphene", "note": "In r²SCAN+rVV10 the top lies 9.0 eV over the free atom, so a landed atom leaves the sheet more easily than it passes, unless leaving has as high a barrier, which wasn't calculated.", "r²SCAN+rVV10": 9.58, "HSE06+D3(BJ)": 9.85, "rev-vdW-DF2": 9.2, "RPBE+D3(0)": 8.9}, {"member": "hexagonal bilayer SiO₂", "note": "In r²SCAN+rVV10 the top lies 0.4 eV over the free atom, so a landed atom leaves the sheet more easily than it passes, unless leaving has as high a barrier, which wasn't calculated.", "r²SCAN+rVV10": 0.58, "HSE06+D3(BJ)": 0.75, "rev-vdW-DF2": 0.55, "RPBE+D3(0)": 0.99}, {"member": "monolayer 1H-MoS₂", "note": "In r²SCAN+rVV10 the top lies 3.6 eV over the free atom, so a landed atom leaves the sheet more easily than it passes, unless leaving has as high a barrier, which wasn't calculated. The guest is one of the sheet's own elements, so it can fill an empty site, or change places with one of the sheet's atoms. Only its own passage was searched, and such an exchange may be far easier, so no rate is given. At the top of the path the guest has pulled one of the sheet's atoms from its place.", "r²SCAN+rVV10": 5.58, "HSE06+D3(BJ)": 5.62, "rev-vdW-DF2": 5.29, "RPBE+D3(0)": 5.35}, {"member": "monolayer 1H-WSe₂", "note": "A trap lies on the path, out of which the atom has to climb about 4.6 eV in r²SCAN+rVV10, more than the barrier from above. In r²SCAN+rVV10 the top lies 2.4 eV over the free atom, so a landed atom leaves the sheet more easily than it passes, unless leaving has as high a barrier, which wasn't calculated. At the top of the path the guest has pulled one of the sheet's atoms from its place.", "r²SCAN+rVV10": 4.03, "HSE06+D3(BJ)": 4.23, "rev-vdW-DF2": 3.78, "RPBE+D3(0)": 3.87}, {"member": "monolayer 1H-WS₂", "note": "In r²SCAN+rVV10 the top lies 4.1 eV over the free atom, so a landed atom leaves the sheet more easily than it passes, unless leaving has as high a barrier, which wasn't calculated. The guest is one of the sheet's own elements, so it can fill an empty site, or change places with one of the sheet's atoms. Only its own passage was searched, and such an exchange may be far easier, so no rate is given. At the top of the path the guest has pulled one of the sheet's atoms from its place.", "r²SCAN+rVV10": 5.93, "HSE06+D3(BJ)": 6.03, "rev-vdW-DF2": 5.66, "RPBE+D3(0)": 5.82}, {"member": "monolayer h-BN", "note": "In r²SCAN+rVV10 the top lies 5.9 eV over the free atom, so a landed atom leaves the sheet more easily than it passes, unless leaving has as high a barrier, which wasn't calculated.", "r²SCAN+rVV10": 6.61, "HSE06+D3(BJ)": 6.89, "rev-vdW-DF2": 6.26, "RPBE+D3(0)": 5.92}]}, {"quantity": "the atom's binding energy in the deepest minimum that was found at the opening with the sheet's atoms in their places, from the free atom (positive where it binds), in eV", "methods_and_checks": ["Plane-wave PAW DFT in VASP 6.6.1, on a neutral, free-standing sheet. r²SCAN+rVV10 (in TaS₂ and NbS₂, rev-vdW-DF2) relaxed the minima and paths, which the learned potential PET-MAD-S 1.6 proposed, and the other functionals are single points at its structures. Energies are static, with no zero-point terms. This kind missed its only measured barrier: r²SCAN+rVV10 gives 4.2 eV for H through flat graphene, four times the 1.0 eV that one lab infers for it (Sun et al., arXiv:1912.09220), perhaps of another process. H's binding to graphene is within 3% of a value inferred from its lifetime on graphite, and Si's bond in graphene's vacancy within 4% of its imaged length. Six of seven observed sites or moments are right. The exception is H on h-BN, which is seen on B in a thin film, and here rests unbonded. Nothing is checked for the chalcogenides, or for a barrier at a defect. The search can miss a lower path or minimum. Two random cases that were searched again, harder and from another seed, gave the same within 1 meV, which is too few to say how often. The cell's size is still untested for atoms. The other functionals are at the main one's lattice constant, so part of their spread is strain. In graphene and h-BN, RPBE gains about 0.8 eV for each Å by which the sheet's bonds lengthen in all, which can be most of a low barrier, and rev-vdW-DF2 a third of that. "], "members": [{"member": "graphene", "r²SCAN+rVV10": 0.57, "HSE06+D3(BJ)": 0.53, "rev-vdW-DF2": 0.84, "RPBE+D3(0)": 0.61}, {"member": "hexagonal bilayer SiO₂", "r²SCAN+rVV10": 0.32, "HSE06+D3(BJ)": 0.12, "rev-vdW-DF2": 0.29}, {"member": "monolayer 1H-MoS₂", "note": "At the top of the path the guest has pulled one of the sheet's atoms from its place.", "r²SCAN+rVV10": 2.0, "HSE06+D3(BJ)": 2.08, "rev-vdW-DF2": 2.13, "RPBE+D3(0)": 2.04}, {"member": "monolayer 1H-WSe₂", "note": "In r²SCAN+rVV10 a minimum with an atom of the sheet out of its place lies 0.69 eV deeper. At the top of the path the guest has pulled one of the sheet's atoms from its place.", "r²SCAN+rVV10": 1.62, "HSE06+D3(BJ)": 1.73, "rev-vdW-DF2": 1.79, "RPBE+D3(0)": 1.69}, {"member": "monolayer 1H-WS₂", "note": "At the top of the path the guest has pulled one of the sheet's atoms from its place.", "r²SCAN+rVV10": 1.84, "HSE06+D3(BJ)": 1.93, "rev-vdW-DF2": 1.98, "RPBE+D3(0)": 1.86}, {"member": "monolayer h-BN", "r²SCAN+rVV10": 0.75, "HSE06+D3(BJ)": 0.78, "rev-vdW-DF2": 0.97, "RPBE+D3(0)": 0.72}]}]}